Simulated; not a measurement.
{"material": "amorphous SiO₂/largely crystalline HfO₂ with an oxide layer of 75% Te and 25% La", "family": "dipole layers between amorphous silica and largely crystalline hafnia", "design": {"dopant": "Te", "codopant": "La", "share": 25}, "added_cations_1e14_per_cm2": {"La": 1.81, "Te": 5.44}, "method": "Learned potentials made this structure. NEP89 quenched the two films, and PET-MAD relaxed them, and then, with every mass set to 25 u, melted the middle of the stack at 5000 K, held it at 3200 K for 4.5 ps, cooled it to 1400 K in 9 ps and then to 100 K, and relaxed it. r²SCAN at 500 eV (PAW, Γ point, dipole correction) then relaxed it for up to 12 steps, towards 0.12 eV/Å. Atoms tagged 0 stayed where the potentials put them, and those tagged 2 moved as one body. The undoped stacks' and crystalline oxides' values were calculated beforehand in the DFT code, with the same PAW files. A threshold shift is the vacuum step of a blank, which is the same stack with a layer of HfO₂, less this stack's.", "check_against_measurements": "This method missed its check: for six elements, differences between mean shifts were 0.32 V off, where 0.25 was allowed and predicting no change gives 0.44. That supports a large change's direction, and not its size. The other quantities are unchecked. No measured shift was compared for Te.", "limits": "There is no silicon channel, gate metal or fixed charge, and the layer was put at the interface by hand. The potentials have no explicit long-range electrostatics. PET-MAD's energies favour large dipoles more than r²SCAN's do, so it probably exaggerates differences between layers. The slab's free faces can set its gap. The melt's height is fixed by an assumed volume for each oxide, which the added thickness mostly repeats.", "note": "This is one small glass. Its step scatters from glass to glass by 0.6 to 1.2 V, depending on the layer, so only the mean of many is a prediction. A state's shares are as the DFT code divides it among the atoms, and another division would give other shares.", "zero_of_the_shifts": "The blank only adds HfO₂ to HfO₂, which should shift nothing, yet its vacuum step lies 0.26 ± 0.05 V from that of the stack with no layer, for an unknown cause. So the zero of these shifts is unsure by about that much, and those from the blank were mostly more negative than the measured ones.", "threshold_shift_of_all_cells_V": {"mean": -0.716, "standard_error": 0.081, "cells": 128, "mean_from_the_stack_with_no_layer": -0.451}, "r2SCAN": {"vacuum_step_hafnia_less_silica_eV": 0.465, "slab_gap_eV": 2.693, "highest_filled_state_shares": {"Si": 0.0, "O": 0.95, "Hf": 0.05, "Te": 0.0, "La": 0.0}, "lowest_empty_state_shares": {"Si": 0.01, "O": 0.44, "Hf": 0.02, "Te": 0.51, "La": 0.02}, "threshold_shift_V": -1.426, "largest_force_left_eV_per_angstrom": 0.072, "dopants": {"La": {"effective_coordination_number": 5.78, "oxygen_bond_angstrom": 2.457, "share_of_its_oxygens_on_Si": 0.08, "share_of_its_oxygens_on_Hf": 0.58}, "Te": {"effective_coordination_number": 3.0, "oxygen_bond_angstrom": 1.883, "share_of_its_oxygens_on_Si": 0.19, "share_of_its_oxygens_on_Hf": 0.38}}, "Si_O_Si_bridges": 46, "oxygens_on_one_Si": 4, "O_O_bonds": 0}, "structure_from_the_learned_potentials": {"cell_angstrom": [10.5, 10.5, 30.0], "elements": "Si O Si O O Si Si O Si O O O O Si O Si O O O O Si O Si O O Si Si Si O O O O Si O O Si O O O Si O O O Si O Si O O O O O O O Si Si O O O O O O O Si Si Si O Si O O Si O O Hf Hf Hf Hf Hf O O O Hf Hf O Hf Hf O O O O O O Hf O O O O O O Hf Hf O Hf O O O O O O Hf O O O Hf O Hf O Hf Hf O O O O O Hf O Hf O O O O O Hf Hf O Hf Hf O O O O O O O O O Te O La O O O La Te O Te O O Te O O O O O Te O O Te", "tags": "11110010100100000000010111100001010100101010001010110011000111111111001122212222211122112112121211111212111212122212112122121212122112212111212211111111111111111111111", "positions_angstrom": [[7.815, 5.116, 8.921], [3.494, 2.146, 12.233], [0.548, 0.242, 12.418], [10.464, 9.183, 12.425], [0.617, 8.298, 5.786], [5.634, 7.336, 8.467], [3.782, 3.567, 12.956], [6.863, 6.361, 8.917], [10.4, 7.746, 11.65], [8.092, 10.269, 7.863], [0.619, 5.64, 5.922], [5.093, 8.058, 9.803], [3.835, 1.949, 5.296], [0.667, 4.243, 6.752], [4.625, 6.351, 7.641], [8.202, 0.136, 6.268], [4.425, 3.103, 7.538], [7.179, 9.641, 5.456], [0.771, 4.534, 8.351], [8.822, 2.155, 8.497], [4.677, 1.736, 8.376], [5.354, 3.932, 12.897], [8.435, 2.931, 7.13], [2.608, 8.836, 9.429], [3.28, 3.369, 14.54], [2.294, 6.163, 11.672], [3.217, 1.001, 11.103], [1.352, 7.004, 6.382], [7.817, 1.752, 6.145], [5.42, 7.312, 5.295], [9.778, 3.491, 6.43], [10.12, 4.49, 11.067], [3.579, 0.453, 5.939], [7.273, 2.125, 12.501], [2.006, 3.444, 6.32], [3.765, 8.595, 10.538], [9.753, 10.49, 5.788], [1.272, 7.04, 8.016], [3.362, 7.37, 11.536], [5.799, 8.831, 5.861], [3.972, 10.042, 11.272], [2.869, 7.014, 5.834], [1.601, 0.616, 11.216], [7.788, 0.97, 8.911], [6.238, 1.427, 8.7], [0.658, 9.84, 6.284], [9.325, 5.749, 8.984], [2.009, 0.063, 5.729], [7.627, 4.574, 10.456], [0.725, 9.852, 7.893], [7.961, 0.531, 10.441], [6.167, 0.641, 15.143], [3.978, 0.544, 7.517], [3.627, 3.347, 6.142], [8.688, 5.13, 11.578], [9.666, 1.096, 12.333], [5.976, 8.555, 7.454], [4.214, 4.76, 5.543], [7.401, 4.099, 7.653], [4.303, 4.368, 17.267], [0.152, 8.174, 10.09], [3.778, 1.71, 9.753], [6.862, 3.47, 13.355], [0.222, 5.169, 9.677], [8.088, 0.811, 12.023], [2.91, 4.833, 12.37], [1.152, 8.506, 8.834], [6.842, 3.236, 14.936], [4.566, 9.791, 5.378], [4.319, 6.324, 6.038], [0.746, 2.195, 15.825], [1.623, 5.797, 10.25], [6.875, 4.442, 23.174], [9.462, 2.689, 24.272], [4.212, 9.691, 24.265], [2.82, 4.294, 18.687], [9.464, 9.689, 24.269], [8.315, 0.942, 24.697], [5.466, 6.19, 22.689], [2.744, 6.191, 22.884], [1.628, 4.442, 23.176], [5.263, 6.281, 20.505], [4.065, 0.967, 20.935], [0.045, 2.74, 20.562], [9.461, 6.188, 24.271], [5.506, 4.445, 24.648], [1.364, 0.972, 21.059], [9.336, 4.518, 20.837], [0.256, 7.944, 24.638], [1.49, 2.695, 19.051], [6.571, 4.412, 21.039], [1.628, 7.942, 23.168], [6.364, 7.942, 14.849], [8.314, 4.442, 24.7], [6.535, 2.759, 19.04], [0.255, 4.437, 24.646], [9.1, 2.714, 19.074], [2.151, 8.048, 17.232], [2.69, 8.017, 19.273], [2.631, 0.897, 19.482], [3.848, 9.768, 19.033], [6.877, 7.937, 23.17], [1.377, 7.925, 20.981], [2.741, 2.694, 22.888], [6.621, 0.987, 20.978], [1.327, 0.68, 13.77], [1.352, 9.766, 19.114], [0.217, 2.684, 22.69], [5.194, 2.708, 20.552], [7.996, 6.188, 22.878], [6.574, 9.724, 19.063], [5.463, 2.7, 22.689], [6.879, 0.942, 23.17], [2.741, 9.693, 22.877], [10.454, 9.669, 20.532], [5.504, 0.943, 24.637], [7.94, 0.982, 19.333], [5.204, 9.712, 20.578], [8.315, 7.935, 24.697], [8.665, 9.747, 15.352], [7.991, 2.694, 22.883], [3.065, 7.946, 24.695], [9.387, 0.946, 20.811], [4.212, 2.693, 24.274], [3.114, 0.88, 16.255], [1.626, 0.942, 23.17], [4.081, 7.951, 20.861], [3.065, 0.94, 24.696], [9.405, 7.777, 20.494], [0.214, 9.693, 22.684], [5.506, 7.942, 24.641], [7.838, 8.141, 19.285], [7.885, 4.34, 19.426], [3.064, 4.445, 24.705], [4.214, 6.192, 24.274], [0.26, 6.077, 20.56], [5.464, 9.688, 22.682], [9.073, 9.779, 18.98], [8.175, 7.508, 17.236], [6.84, 6.214, 19.164], [0.221, 6.187, 22.691], [3.762, 6.632, 15.268], [0.255, 0.937, 24.644], [7.988, 9.689, 22.888], [9.616, 5.65, 18.694], [2.084, 7.339, 15.521], [2.33, 9.058, 14.712], [5.501, 6.278, 16.807], [7.709, 4.738, 17.144], [7.612, 1.286, 17.242], [4.318, 6.791, 18.671], [5.142, 2.22, 16.746], [1.433, 3.776, 15.132], [6.631, 7.997, 21.003], [7.916, 1.163, 15.408], [9.047, 6.781, 11.719], [4.124, 4.521, 20.283], [9.132, 5.929, 16.908], [3.956, 2.344, 18.83], [8.014, 4.62, 12.964], [1.788, 6.063, 19.168], [1.662, 4.654, 16.745], [7.503, 9.99, 12.792], [7.9, 8.545, 14.082], [1.35, 4.381, 21.087], [1.021, 6.844, 12.456], [1.523, 0.171, 15.658]]}, "structure_after_r2SCAN": {"cell_angstrom": [10.5, 10.5, 30.0], "elements": "Si O Si O O Si Si O Si O O O O Si O Si O O O O Si O Si O O Si Si Si O O O O Si O O Si O O O Si O O O Si O Si O O O O O O O Si Si O O O O O O O Si Si Si O Si O O Si O O Hf Hf Hf Hf Hf O O O Hf Hf O Hf Hf O O O O O O Hf O O O O O O Hf Hf O Hf O O O O O O Hf O O O Hf O Hf O Hf Hf O O O O O Hf O Hf O O O O O Hf Hf O Hf Hf O O O O O O O O O Te O La O O O La Te O Te O O Te O O O O O Te O O Te", "tags": "11110010100100000000010111100001010100101010001010110011000111111111001122212222211122112112121211111212111212122212112122121212122112212111212211111111111111111111111", "positions_angstrom": [[7.83, 5.128, 8.912], [3.545, 2.171, 12.222], [0.591, 0.295, 12.417], [10.54, 9.223, 12.421], [0.617, 8.298, 5.786], [5.634, 7.336, 8.467], [3.835, 3.612, 12.911], [6.863, 6.361, 8.917], [10.43, 7.787, 11.658], [8.092, 10.269, 7.863], [0.619, 5.64, 5.922], [5.1, 8.064, 9.793], [3.835, 1.949, 5.296], [0.667, 4.243, 6.752], [4.625, 6.351, 7.641], [8.202, 0.136, 6.268], [4.425, 3.103, 7.538], [7.179, 9.641, 5.456], [0.771, 4.534, 8.351], [8.822, 2.155, 8.497], [4.677, 1.736, 8.376], [5.403, 3.974, 12.775], [8.435, 2.931, 7.13], [2.632, 8.845, 9.402], [3.356, 3.471, 14.486], [2.306, 6.188, 11.647], [3.248, 1.026, 11.108], [1.352, 7.004, 6.382], [7.817, 1.752, 6.145], [5.42, 7.312, 5.295], [9.778, 3.491, 6.43], [10.141, 4.532, 11.046], [3.579, 0.453, 5.939], [7.327, 2.162, 12.474], [2.006, 3.444, 6.32], [3.779, 8.621, 10.531], [9.753, 10.49, 5.788], [1.272, 7.04, 8.016], [3.361, 7.405, 11.522], [5.799, 8.831, 5.861], [4.005, 10.066, 11.249], [2.869, 7.014, 5.834], [1.644, 0.645, 11.204], [7.788, 0.97, 8.911], [6.238, 1.427, 8.7], [0.658, 9.84, 6.284], [9.335, 5.777, 8.948], [2.009, 0.063, 5.729], [7.665, 4.592, 10.441], [0.725, 9.852, 7.893], [7.96, 0.529, 10.43], [6.398, 0.745, 15.076], [3.978, 0.544, 7.517], [3.627, 3.347, 6.142], [8.716, 5.18, 11.564], [9.71, 1.134, 12.256], [5.976, 8.555, 7.454], [4.214, 4.76, 5.543], [7.401, 4.099, 7.653], [4.47, 4.563, 17.17], [0.173, 8.197, 10.088], [3.787, 1.729, 9.742], [6.891, 3.521, 13.296], [0.232, 5.207, 9.662], [8.13, 0.835, 12.007], [2.942, 4.851, 12.297], [1.167, 8.513, 8.836], [6.856, 3.353, 14.879], [4.566, 9.791, 5.378], [4.319, 6.324, 6.038], [0.951, 2.281, 15.878], [1.631, 5.843, 10.218], [7.045, 4.685, 23.062], [9.632, 2.932, 24.161], [4.382, 9.934, 24.154], [2.995, 4.524, 18.615], [9.635, 9.931, 24.158], [8.486, 1.185, 24.586], [5.636, 6.433, 22.578], [2.914, 6.434, 22.773], [1.798, 4.685, 23.065], [5.451, 6.516, 20.402], [4.234, 1.2, 20.84], [0.215, 2.978, 20.457], [9.632, 6.43, 24.16], [5.676, 4.688, 24.537], [1.523, 1.195, 20.946], [9.505, 4.758, 20.717], [0.426, 8.187, 24.527], [1.667, 2.93, 18.961], [6.746, 4.657, 20.919], [1.799, 8.185, 23.057], [6.469, 8.17, 14.87], [8.484, 4.685, 24.589], [6.706, 2.997, 18.932], [0.425, 4.68, 24.535], [9.277, 2.945, 18.968], [2.378, 8.288, 17.086], [2.872, 8.249, 19.174], [2.803, 1.124, 19.397], [4.029, 10.006, 18.932], [7.048, 8.18, 23.059], [1.549, 8.171, 20.86], [2.912, 2.937, 22.777], [6.787, 1.23, 20.868], [1.316, 0.788, 13.767], [1.527, 9.996, 18.985], [0.387, 2.927, 22.579], [5.373, 2.939, 20.456], [8.166, 6.431, 22.767], [6.754, 9.956, 18.959], [5.633, 2.943, 22.578], [7.049, 1.185, 23.059], [2.911, 9.935, 22.766], [10.634, 9.901, 20.422], [5.675, 1.186, 24.526], [8.122, 1.213, 19.252], [5.384, 9.948, 20.474], [8.486, 8.178, 24.586], [8.877, 9.979, 15.297], [8.161, 2.936, 22.772], [3.235, 8.188, 24.584], [9.555, 1.178, 20.711], [4.382, 2.936, 24.163], [3.318, 0.977, 16.095], [1.796, 1.184, 23.059], [4.252, 8.18, 20.747], [3.235, 1.183, 24.585], [9.58, 8.006, 20.368], [0.384, 9.936, 22.573], [5.676, 8.185, 24.53], [8.023, 8.373, 19.167], [8.063, 4.571, 19.314], [3.235, 4.688, 24.594], [4.384, 6.435, 24.163], [0.437, 6.316, 20.453], [5.634, 9.93, 22.57], [9.253, 10.013, 18.875], [8.38, 7.741, 17.095], [7.014, 6.444, 19.025], [0.391, 6.43, 22.58], [3.916, 6.785, 15.124], [0.426, 1.18, 24.533], [8.158, 9.932, 22.777], [9.796, 5.903, 18.576], [2.26, 7.488, 15.424], [2.482, 9.193, 14.58], [5.676, 6.472, 16.72], [7.922, 4.969, 16.999], [7.773, 1.499, 17.166], [4.492, 7.009, 18.565], [5.276, 2.377, 16.682], [1.514, 3.855, 15.109], [6.809, 8.228, 20.876], [8.096, 1.36, 15.361], [9.073, 6.824, 11.701], [4.303, 4.754, 20.182], [9.337, 6.159, 16.799], [4.123, 2.568, 18.736], [8.051, 4.664, 12.939], [1.961, 6.309, 19.047], [1.813, 4.817, 16.647], [7.6, 10.0, 12.774], [8.046, 8.696, 14.169], [1.528, 4.625, 20.96], [1.037, 6.851, 12.444], [1.712, 0.241, 15.627]]}, "run_times": ["melt and quench of 2 cells with the learned potential PET-MAD, 64 runs (167 atoms): 2,096 to 5,328 s each on 4 vCPUs (AMD EPYC, Intel Xeon).", "r²SCAN relaxation, 128 runs (167 atoms): 142 to 1,165 s each on 16 vCPUs (AMD EPYC, Intel Xeon).", "HSE06 single point, 4 runs (167 atoms): 651 to 1,505 s each on 16 vCPUs (AMD EPYC, Intel Xeon)."]}